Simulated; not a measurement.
{"material": "amorphous Si₄₁H₃₂C₂₇ at 2.045 g/cm³", "family": "covalent amorphous films", "design": {"base": "Si", "second": "C", "second_percent": 27, "third": "H", "third_percent": 32, "fourth": null, "fourth_percent": 0, "packing": 90}, "nominal_atomic_percent": {"C": 27.0, "H": 32.0, "Si": 41.0}, "method": "One cell of this glass, which learned potentials quenched from the melt and DFT then relaxed. One cell's values scatter about the glass's. Springs hindered gas molecules from forming while it was hot, and where there is Si they also hinder any O from bonding to C or H. The density is an input. So fast a quench leaves far more dangling bonds than a real film has, and the composition may really crystallise or unmix. VASP then calculated the cells in r²SCAN+rVV10 at one k-point, without spin. A cell counts as relaxed if no force is over 0.15 eV/Å. A learned potential proposes how the ions follow a strain or a field, and directions in which it slides are pinned. That can leave one cell's modulus a fifth too high. The moduli are Voigt's averages, an upper bound. Neighbours are counted within 0.4 Å of the sum of their covalent radii but not across four-membered rings, and their means are over the atoms other than hydrogen. The mean bond length averages each kind of bond's median, and leaves out bonds to hydrogen. The formation energy is from the elements' crystals and molecules, whose runs had their own cutoff and k-meshes, with no correction. The electrons' responses are plain r²SCAN's. The spectrum is of independent electrons on a finer mesh, with the empty bands raised by HSE06's shift. The index is at 633 nm, from ε∞ in a finite field, with that spectrum's dispersion. A defect's absorption can pull a cell's index below √ε∞.", "check_against_measurements": {"summary": "Against measurements on deposited films, at their measured densities, this method's mean error, and its root-mean-square error in a change, were: Young's modulus 15% high and 31% (9 cases, and 4 with no value); index 31% high and 76% (10 cases, and 7 with no value); dielectric constant κ 4% low and 23% (13 cases, and 1 with no value). Over amorphous materials of all sorts, they were 1% high and 2% for 50 bond lengths, and 1% high and 13% for 53 coordination numbers. The index did no better than predicting no change. No formation energy or thermal conductivity was compared.", "properties": {"Young's modulus": {"bar": "missed, with an error in a change of 31%, against a bar of 22% and 143% for predicting no change", "least_change_taken_as_resolved": "37%"}, "dielectric constant κ": {"bar": "missed, with an error in a change of 23%, against a bar of 15% and 40% for predicting no change", "least_change_taken_as_resolved": "27%"}, "mean bond length": {"bar": "missed, with an error in a change of 2.7% among films, against a bar of 2% and 22% for predicting no change", "least_change_taken_as_resolved": "4%"}, "mean coordination number": {"bar": "missed, with an error in a change of 13% (15% among films), against a bar of 10% and 69% for predicting no change", "least_change_taken_as_resolved": "17%"}}, "failed": {"refractive index": "an error in a change of 76%, against a bar of 3.5% and 18% for predicting no change"}}, "caution": "Some of these results are doubtful; see the notes after them.", "atoms_in_the_cell": {"C": 35, "H": 42, "Si": 53}, "density_g_per_cm3": 2.045, "youngs_modulus_gpa": 92.671, "mean_coordination": 3.886, "mean_bond_length_angstrom": 2.066, "formation_energy_ev_per_atom": 0.089, "pressure_gpa": 0.032, "bulk_modulus_gpa": 60.294, "shear_modulus_gpa": 37.252, "hse06_gap_between_levels_at_gamma_ev": 0.552, "failures": ["It gave no response to a field. Its ε∞ was very uneven or far too large, as a level in the gap can make it, and is left out."], "structure_from_the_learned_potential": {"cubic_cell_side_angstrom": 11.658, "positions_angstrom": {"C": [[1.576, 5.277, 11.463], [2.897, 10.765, 11.293], [6.023, 0.115, 2.725], [4.692, 4.772, 10.985], [1.106, 9.295, 1.58], [6.736, 2.521, 9.599], [1.059, 2.142, 6.055], [9.949, 3.188, 1.54], [3.509, 4.965, 8.028], [0.232, 2.094, 4.799], [5.057, 0.014, 9.206], [6.903, 7.113, 11.325], [2.196, 6.899, 3.161], [7.178, 3.876, 0.549], [8.966, 6.247, 4.264], [5.831, 8.671, 9.162], [4.236, 2.11, 1.279], [4.957, 1.55, 0.162], [5.2, 4.742, 3.359], [2.896, 0.599, 3.184], [8.008, 11.064, 9.399], [4.099, 9.221, 2.268], [4.798, 2.392, 7.143], [6.661, 5.583, 8.737], [7.961, 1.006, 0.403], [7.562, 2.548, 3.219], [0.535, 6.763, 7.509], [10.226, 5.647, 4.87], [2.037, 3.051, 6.22], [1.688, 0.351, 2.577], [5.97, 10.213, 0.044], [3.061, 3.007, 1.202], [3.99, 7.829, 11.392], [8.612, 8.108, 8.737], [10.317, 6.071, 10.69]], "H": [[0.675, 4.696, 11.653], [10.804, 5.39, 9.998], [10.413, 3.214, 0.552], [10.065, 5.389, 5.917], [2.138, 2.393, 1.163], [1.677, 5.986, 0.624], [2.818, 8.581, 9.281], [0.214, 5.734, 7.671], [9.271, 6.15, 10.419], [11.07, 6.336, 4.822], [1.157, 6.636, 3.352], [2.537, 6.363, 2.274], [3.827, 6.786, 5.65], [9.462, 7.436, 8.61], [2.787, 6.558, 4.007], [2.978, 7.478, 11.609], [11.343, 7.372, 7.204], [0.951, 7.175, 8.428], [10.394, 5.678, 0.042], [2.95, 3.567, 2.137], [10.79, 7.051, 10.642], [10.517, 4.735, 4.344], [10.574, 2.58, 2.194], [4.31, 4.972, 3.944], [5.918, 5.546, 3.509], [0.521, 2.909, 4.13], [1.441, 8.657, 0.739], [11.155, 7.104, 1.807], [9.085, 6.375, 3.18], [7.834, 4.416, 11.517], [4.922, 4.735, 2.307], [1.294, 6.793, 6.728], [3.639, 5.516, 7.096], [10.839, 2.24, 5.073], [1.406, 5.839, 10.544], [9.95, 4.208, 1.936], [8.341, 3.065, 3.796], [2.208, 3.762, 5.402], [7.675, 6.492, 0.128], [2.583, 5.359, 8.458], [8.124, 5.57, 4.418], [6.805, 4.611, 1.261]], "Si": [[4.496, 10.886, 7.584], [2.396, 8.752, 2.948], [1.449, 11.075, 0.912], [8.076, 8.828, 7.038], [7.096, 7.292, 9.483], [4.205, 9.575, 0.422], [9.206, 9.299, 0.52], [9.675, 2.849, 9.454], [7.688, 3.932, 8.771], [4.286, 7.77, 9.589], [1.971, 9.954, 9.742], [5.886, 3.115, 3.905], [9.653, 11.557, 3.121], [6.294, 0.235, 0.84], [4.884, 0.868, 6.049], [3.216, 3.184, 7.655], [8.463, 11.114, 7.517], [10.797, 10.993, 7.281], [3.395, 11.399, 4.731], [8.486, 7.988, 4.851], [6.971, 8.712, 0.742], [6.265, 8.356, 4.323], [5.823, 1.502, 8.389], [2.243, 10.701, 7.55], [11.019, 8.586, 1.859], [11.614, 10.231, 5.226], [8.138, 1.232, 10.176], [2.147, 9.549, 5.349], [0.744, 0.93, 7.471], [5.115, 10.285, 3.477], [6.841, 5.534, 6.831], [5.831, 3.198, 11.121], [7.247, 1.008, 6.182], [0.198, 1.953, 9.544], [5.215, 6.486, 0.261], [2.985, 4.078, 11.308], [8.174, 2.612, 1.427], [11.322, 10.208, 9.492], [11.369, 0.259, 11.154], [4.835, 5.495, 9.23], [2.473, 2.433, 9.734], [6.222, 3.28, 6.244], [10.026, 9.362, 3.799], [5.727, 8.92, 7.324], [7.538, 0.761, 3.751], [4.598, 1.393, 2.911], [3.817, 0.621, 10.504], [9.428, 11.573, 0.814], [5.24, 7.123, 5.988], [9.141, 9.533, 9.871], [6.256, 10.38, 9.865], [5.433, 7.819, 2.275], [0.2, 0.463, 3.806]]}}, "structure_relaxed_by_dft": {"cubic_cell_side_angstrom": 11.658, "positions_angstrom": {"C": [[1.589, 5.258, 11.474], [2.853, 10.807, 11.32], [6.026, 0.09, 2.739], [4.723, 4.773, 11.005], [1.079, 9.34, 1.615], [6.751, 2.518, 9.609], [1.082, 2.138, 6.094], [9.96, 3.173, 1.605], [3.544, 4.974, 8.084], [0.214, 2.102, 4.87], [5.022, 0.011, 9.196], [6.928, 7.136, 11.307], [2.224, 6.867, 3.116], [7.181, 3.888, 0.574], [9.003, 6.262, 4.18], [5.887, 8.661, 9.135], [4.233, 2.073, 1.31], [4.941, 1.529, 0.174], [5.131, 4.747, 3.367], [2.863, 0.614, 3.269], [7.976, 11.078, 9.41], [4.074, 9.223, 2.246], [4.791, 2.417, 7.132], [6.765, 5.554, 8.724], [7.933, 1.016, 0.421], [7.531, 2.555, 3.223], [0.485, 6.773, 7.505], [10.271, 5.687, 4.802], [2.007, 3.108, 6.262], [1.673, 0.367, 2.635], [5.947, 10.216, 0.027], [3.055, 2.968, 1.215], [3.961, 7.854, 11.296], [8.662, 8.147, 8.692], [10.375, 6.142, 10.682]], "H": [[0.69, 4.645, 11.585], [10.821, 5.497, 9.927], [10.459, 3.227, 0.632], [10.09, 5.418, 5.848], [2.157, 2.316, 1.083], [1.625, 5.934, 0.672], [3.259, 7.941, 8.468], [0.112, 5.762, 7.683], [9.326, 6.289, 10.442], [11.097, 6.407, 4.778], [1.182, 6.55, 3.225], [2.665, 6.338, 2.265], [3.783, 6.82, 5.723], [9.536, 7.504, 8.55], [2.766, 6.555, 4.012], [2.957, 7.494, 11.551], [11.333, 7.401, 7.127], [0.869, 7.205, 8.433], [10.451, 5.671, 0.002], [2.866, 3.489, 2.164], [10.892, 7.105, 10.694], [10.601, 4.784, 4.277], [10.56, 2.541, 2.268], [4.26, 4.971, 3.99], [5.847, 5.56, 3.505], [0.468, 2.936, 4.2], [1.411, 8.73, 0.741], [11.143, 7.124, 1.793], [9.144, 6.433, 3.101], [7.821, 4.44, 11.532], [4.81, 4.744, 2.325], [1.288, 6.739, 6.766], [3.631, 5.568, 7.169], [10.818, 2.225, 5.166], [1.458, 5.861, 10.57], [9.938, 4.184, 2.034], [8.304, 3.084, 3.807], [2.097, 3.869, 5.471], [7.682, 6.509, 0.144], [2.649, 5.37, 8.588], [8.171, 5.559, 4.296], [6.777, 4.606, 1.294]], "Si": [[4.457, 10.843, 7.576], [2.377, 8.734, 2.944], [1.43, 11.121, 0.932], [8.092, 8.88, 7.005], [7.161, 7.299, 9.46], [4.16, 9.593, 0.388], [9.199, 9.334, 0.511], [9.691, 2.821, 9.515], [7.769, 3.936, 8.854], [4.328, 7.736, 9.482], [1.836, 9.725, 9.892], [5.863, 3.135, 3.92], [9.658, 11.545, 3.14], [6.277, 0.222, 0.842], [4.886, 0.858, 6.064], [3.213, 3.216, 7.657], [8.423, 11.19, 7.525], [10.73, 11.089, 7.269], [3.372, 11.361, 4.794], [8.456, 7.971, 4.84], [6.963, 8.736, 0.706], [6.221, 8.287, 4.298], [5.733, 1.546, 8.452], [2.223, 10.53, 7.711], [10.997, 8.606, 1.859], [11.565, 10.229, 5.266], [8.127, 1.213, 10.194], [2.085, 9.515, 5.397], [0.812, 0.861, 7.478], [5.097, 10.256, 3.478], [6.977, 5.557, 6.773], [5.835, 3.199, 11.147], [7.232, 1.031, 6.126], [0.223, 1.924, 9.551], [5.217, 6.51, 0.207], [3.019, 4.078, 11.325], [8.174, 2.618, 1.441], [11.282, 10.319, 9.495], [11.331, 0.305, 11.191], [4.932, 5.476, 9.239], [2.474, 2.457, 9.74], [6.263, 3.301, 6.243], [10.003, 9.348, 3.813], [5.759, 8.909, 7.291], [7.549, 0.757, 3.746], [4.626, 1.382, 2.952], [3.766, 0.608, 10.51], [9.411, 11.605, 0.842], [5.232, 7.069, 6.012], [9.154, 9.573, 9.858], [6.238, 10.375, 9.851], [5.41, 7.814, 2.223], [0.162, 0.46, 3.896]]}}, "notes_on_the_results": {"known_limit": "A later test found that the cells of amorphous Si₄₁H₃₂C₂₇ at 2.045 g/cm³ (a packing of 90) have partly unmixed. On average, H is 55% of the atoms in a cell's richer half and 12% in the other, where a random mix would give about 39% and 26%. The means over the cells may therefore depend on their size, and needn't be a uniform film's. "}, "run_times": ["melt and quenches on learned NEPs in LAMMPS, and an anneal on PET-MAD-S 1.6, 6 runs (126 to 132 atoms): 7,404 to 9,165 s each on 4 vCPUs (AMD EPYC).", "r²SCAN+rVV10 relaxation in VASP, 6 runs (126 to 132 atoms): 636 to 1,867 s each on 16 vCPUs (AMD EPYC, Intel Xeon).", "r²SCAN response to a field in VASP, 4 runs (126 to 130 atoms): 499 to 2,961 s each on 16 vCPUs (AMD EPYC, Intel Xeon).", "r²SCAN+rVV10 force constants in VASP, 4 runs (126 to 130 atoms): 638 to 1,234 s each on 16 vCPUs (AMD EPYC, Intel Xeon).", "r²SCAN+rVV10 elastic constants in VASP, 6 runs (126 to 132 atoms): 880 to 1,543 s each on 16 vCPUs (AMD EPYC, Intel Xeon).", "HSE06 levels in VASP, 4 runs (126 to 130 atoms): 95 to 161 s each on 16 vCPUs (AMD EPYC, Intel Xeon).", "r²SCAN optical spectrum in VASP, 4 runs (126 to 130 atoms): 324 to 617 s each on 16 vCPUs (AMD EPYC, Intel Xeon)."]}